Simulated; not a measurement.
{"film": "amorphous In₂O₃", "defect": "an oxygen vacancy", "method": "Plane-wave PAW DFT in VASP 6.6.1, with the potentials In_d, Ga_d_GW, Zn, O and H, at 450 eV, in a periodic amorphous cell of about 72 metal atoms, made self-consistent at the one k-point (¼, ¼, ¼). Each run begins with a rough one in PBEsol, which in a charged cell gives a BRMIX warning, as it starts from neutral atoms. Every run is a single point at a structure that r²SCAN relaxed in our DFT code, in a cell that a learned potential had quenched. A defect's structure is a minimum from a search about one site. It needn't be the lowest there, nor its charge the stable one. The cell has one defect for about 100 O, and a uniform background cancels any charge. Its O are matched to the perfect film's by the least movement, which also names any vacant site, and a distance from the defect is from the nearest of that site and its H. r²SCAN and LAK are meta-GGAs, and HSE06 is a screened hybrid. A shift is a core electron's binding energy, as XPS sees it, less its element's mean in the perfect cell. An initial-state shift has no hole, and is that of the depth of r²SCAN's 1s level, for the metals too. A shift with the hole comes from the cost in total energy of taking an electron from one atom's O 1s, In 3d, Ga 2p or Zn 2p shell and out of the cell, while the valence electrons relax, without spin, and the atoms and the other core electrons are held. That cost less the 1s level's depth is set against its mean over eight O, or two atoms of that metal, drawn at random from the perfect cell, and the difference is added to the initial-state shift. A defect's cell is aligned with the perfect one on the levels of the half of the atoms that lie furthest from the defect. The atoms described are any hydroxyl's O, the nearest metal to any H on metal and, where electrons are trapped, the nearby metal or pair of metals whose spheres gain most s electrons in r²SCAN. Beside an H, those must also match the metals that hold the electrons in our DFT code. If that leaves no O or no metal, the most changed one is added, which is that within 4 Å whose 1s level the defect moves most, up or down. In, Ga and Zn count as bonded to O within 2.65, 2.35 and 2.5 Å, and to H within 2.45, 2.2 and 2.25, and H to O within 1.3.", "film's_making": "The film is modelled by 7 cubic, periodic and stoichiometric cells of 180 atoms, with no surface and no hydrogen of their own. A learned potential cooled each from a melt, at 30 K/ps from 1,900 to 700 K, at no pressure. Most compositions were cooled more slowly, but those like this one then tend to crystallise. 5 more of this film's cells were dropped for beginning to crystallise. r²SCAN relaxed the cells to zero pressure, though a cube keeps a shear stress of about 1 GPa, and aged them: it put a vacancy (neutral, and +2) or a proton at each O, or a hydride beside each metal atom, relaxed, undid that and relaxed again, and kept any form that was over 0.04 eV lower with no O–O or metal–metal bond. A wider search can still find lower ones. A sputtered or ALD film isn't made so, and its structure may differ.", "known_errors": "An initial-state shift can have the wrong sign beside a defect: in our first 450 or so defects, r²SCAN's hole added 0.4 to 1.0 eV at a hydroxyl, and took 0.3 to 1.0 eV from a metal with trapped electrons, 0.2 ± 0.1 from a hydride's metal and 0.1 ± 0.2 from an O beside a vacancy. Beside a charged defect that was alone, with no free carriers, the shifts would be roughly 0.2 eV higher for each positive charge and lower for each negative one, which can be 100% of them, and that isn't added. The few drawn atoms leave the zero of the shifts with a hole unsure by about 0.04 eV, or 8% of a shift of 0.5 eV. In five defects' cells, a cutoff of 600 eV or four k-points moved r²SCAN's shifts by at most 0.01 eV, or 2% of their mean size. Between gases, such shifts were within about 5% of those of PySCF with all electrons, though each metal had only two or three gases. No larger cell was tried, and no second code has repeated a film.", "lab_check": "Against hydroxyls' measured O 1s shifts in eight crystalline hydroxides and oxyhydroxides, r²SCAN's were 14% (0.16 eV) off on average, mostly too small, which passes our bar of 25%. LAK's and HSE06's were 12% off. In amorphous InGaZnO₄, ZnGa₂O₄ and ZnAl₂O₄, seven separations of O 1s from a metal's line, less the same in that metal's own oxide, were 92% (0.23 eV) off in r²SCAN, which misses that bar, though the sources themselves scatter by 0.1 to 0.3 eV. The shifts of metal–metal bonds in GaSe and InSe had the right sign and were 33% too small, but are too few for a test. No shift at a vacancy or a hydride was checked.", "series": "XPS shifts: oxygen vacancies in amorphous In₂O₃", "cell": {"name": "cell 7, site 157", "atoms_with_no_defect": "In72 O108", "side_Å": 13.59, "film's_density_g/cm³": 6.77}, "charge": "+2", "metals_about_the_vacant_site_in_the_perfect_film": "In3", "atoms_within_4_Å_of_the_defect_or_described_below,_by_their_numbers_in_this_cell,_xyz_in_Å": "the vacant site: 0.00 0.00 0.00; O 83: -0.41 1.49 -0.61; In 50: 0.33 1.94 1.21; In 35: -2.11 0.56 -1.06; O 81: -2.68 -0.84 0.30; O 128: -0.84 1.15 2.72; O 148: 2.31 -1.72 1.41; In 25: -1.86 -2.05 1.77; O 79: 2.13 1.42 2.10; O 96: 1.01 0.72 -3.08; In 56: 0.70 2.54 -2.11; O 103: 1.69 3.10 -0.24; O 173: -1.97 0.13 -3.05; O 163: -0.95 -3.63 0.56; O 144: -0.47 -1.98 3.27; O 139: 0.04 -2.61 -2.97; In 24: 3.16 -2.42 -0.30", "about_this_form": ["The film doesn't go back once this defect is undone, so its changes include a lasting rearrangement."], "atoms": [{"line": "O 1s of atom 81", "is": "the most changed O within 4 Å", "neighbours_(and_how_many_O_each_metal_has)": "In at 2.04 Å (4 O), In at 2.07 Å (5 O), In at 2.13 Å (5 O)", "from_the_defect_Å": 2.83, "in_the_perfect_film": "In at 2.07 Å (5 O), In at 2.08 Å (5 O), In at 2.11 Å (4 O)", "moved_from_there_Å": 0.14, "initial-state_shift_in_r²SCAN_eV": 0.52, "of_which_the_change_from_the_perfect_film_eV": 0.75, "shift_with_the_hole_eV": {"r²SCAN": 0.57, "LAK": 0.58, "HSE06": 0.6}}, {"line": "In 3d of atom 25", "is": "the most changed metal within 4 Å", "neighbours": "O at 2.04, 2.07, 2.19, 2.19 and 2.30 Å; nearest metal In at 3.01 Å", "from_the_defect_Å": 3.29, "in_the_perfect_film": "O at 2.03, 2.09, 2.09 and 2.11 Å; nearest metal In at 3.16 Å", "moved_from_there_Å": 1.4, "initial-state_shift_in_r²SCAN_eV": 0.36, "of_which_the_change_from_the_perfect_film_eV": 0.3, "shift_with_the_hole_eV": {"r²SCAN": 0.28, "LAK": 0.28, "HSE06": 0.27}}], "other_atoms_within_4_Å": {"columns": "the atom (and its neighbours), its distance from the defect in Å, its initial-state shift in r²SCAN, and the change in that from the perfect film, in eV", "rows": ["O 83 (In3, was In4) 1.66 -0.06 0.19", "In 50 (5 O, was 6 O) 2.31 -0.19 0.12", "In 35 (4 O, was 5 O) 2.43 0.04 0.25", "O 128 (In3) 3.07 0.09 0.18", "O 148 (In3) 3.20 -0.06 -0.28", "O 79 (In3) 3.31 -0.22 0.15", "O 96 (In3) 3.32 -0.65 -0.19", "In 56 (5 O) 3.37 0.01 -0.11", "O 103 (In4) 3.54 0.05 -0.18", "O 173 (In4) 3.64 0.28 0.04", "O 163 (In3) 3.80 -0.26 -0.31", "O 144 (In4) 3.85 0.26 0.04", "O 139 (In3) 3.95 -0.31 -0.06", "In 24 (4 O) 3.99 0.14 -0.20"]}, "initial-state_shifts_in_r²SCAN_of_the_cell's_107_O": {"mean_change_from_the_perfect_film_of_the_11_within_4_Å_eV": 0.03, "greatest_eV": {"here": 0.82, "at_the_same_sites_in_the_perfect_film": 0.82}, "number_over_+0.8_eV": {"here": 1, "at_the_same_sites_in_the_perfect_film": 1}}, "rough_addition_to_the_shifts_beside_the_defect_if_it_were_alone,_with_no_background_or_free_carriers,_as_a_point_charge_in_the_film's_calculated_static_permittivity_eV": 0.31, "mean_seconds_for_one_hole_on_16_vCPUs,_with_the_last_two_starting_from_r²SCAN's_orbitals": {"the start in PBEsol": 242, "r²SCAN": 401, "LAK": 614, "HSE06": 2282}, "run_times": ["r²SCAN ground state, with core levels and field gradients, in VASP, 2 runs (179 to 180 atoms): 506 to 522 s each on 16 vCPUs (Intel Xeon).", "single points with a core hole in r²SCAN, then LAK, then HSE06, in VASP, 2 runs (179 atoms): 3,360 to 3,719 s each on 16 vCPUs (AMD EPYC, Intel Xeon).", "LAK ground state, with core levels and field gradients, in VASP (179 atoms): 1,089 s on 16 vCPUs (AMD EPYC).", "HSE06 ground state, with core levels and field gradients, in VASP (179 atoms): 3,270 s on 16 vCPUs (Intel Xeon)."]}